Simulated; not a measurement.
{"formula": "MnCr2Ti3(PO4)6", "space_group": "P1", "property": "relaxed structure and formation energy", "method": {"name": "r²SCAN+U (U = 1.7 eV on Mn, 1 eV on Cr and 1.4 eV on Ti)", "program": "dft", "known_error": "On oxides and halides with a U in our tests, it missed measured formation enthalpies by 0.03 eV per atom and volumes by 1% on average. Its competing phases and elements may have used any of our builds. Put on one zero, their energies agreed within 0.13 meV per atom in nine of ten, but about one magnetic run in fifty ended in another state."}, "notes": ["A learned potential took the relaxation's first steps, and DFT finished it. No distortion of lower symmetry was looked for, except any that an order of spins or orbitals brings, so the crystal may be unstable against one.", "The hull is built from a list of measured and predicted phases of these elements, in the same method. Most of those were relaxed by a learned potential and then loosely by DFT, which in a few left the potential's cell as it was.", "The energies of the metals with a U, and of O₂, F₂ and Cl₂, each have a shift that is fitted to measured formation enthalpies.", "A label such as Cr1 counts that element's sites, in the structure's order.", "The formation energy is relative to Mn's fitted energy, Cr's fitted energy, Ti's fitted energy, black P (measured enthalpies usually start from red P or else from white P, which lies higher) and O₂'s fitted energy.", "Its gap is called direct or indirect in the zone of the magnetic cell, which is twice as large as the crystal's primitive cell and folds its bands.", "In our tests on oxides, the gap in r²SCAN with a U missed measured ones by 0.5 eV on average, and was about as often too wide as too narrow.", "r²SCAN+U can choose the wrong magnetic order, or give one to a crystal that really has none.", "With a U, an order of the d orbitals can distort a crystal far more than it really does."], "caution": "Some of these results are doubtful; see the notes after them.", "structure": {"cell": {"a": 8.457, "b": 8.459, "c": 8.614, "alpha": 91.71, "beta": 118.28, "gamma": 119.05}, "sites": [["Mn", "1a", 0, 0, 0], ["Cr", "1a", 0.2861, 0.3583, 0.6444], ["Cr", "1a", 0.2864, 0.8595, 0.1416], ["Ti", "1a", 0.5815, 0.7167, 0.2905], ["Ti", "1a", 0.5877, 0.2137, 0.7946], ["Ti", "1a", 0.9974, 0.5047, 0.4976], ["P", "1a", 0.0882, 0.4153, 0.1839], ["P", "1a", 0.0877, 0.9046, 0.404], ["P", "1a", 0.4965, 0.807, 0.8962], ["P", "1a", 0.5065, 0.3104, 0.1089], ["P", "1a", 0.7719, 0.5991, 0.677], ["P", "1a", 0.8084, 0.1095, 0.6049], ["O", "1a", 0.1021, 0.7544, 0.4939], ["O", "1a", 0.1192, 0.2598, 0.1625], ["O", "1a", 0.1199, 0.4581, 0.3751], ["O", "1a", 0.1233, 0.8949, 0.2483], ["O", "1a", 0.2615, 0.1037, 0.5615], ["O", "1a", 0.2618, 0.6099, 0.1905], ["O", "1a", 0.3004, 0.6118, 0.7335], ["O", "1a", 0.3478, 0.1213, 0.1111], ["O", "1a", 0.4671, 0.8107, 0.061], ["O", "1a", 0.4732, 0.2871, 0.9157], ["O", "1a", 0.4846, 0.4755, 0.148], ["O", "1a", 0.4941, 0.9767, 0.8334], ["O", "1a", 0.5943, 0.4419, 0.7009], ["O", "1a", 0.6241, 0.9436, 0.4158], ["O", "1a", 0.6538, 0.6587, 0.5159], ["O", "1a", 0.6887, 0.1725, 0.6543], ["O", "1a", 0.6985, 0.8201, 0.9504], ["O", "1a", 0.7381, 0.3733, 0.2589], ["O", "1a", 0.858, 0.5076, 0.6114], ["O", "1a", 0.8617, 0.8629, 0.3336], ["O", "1a", 0.865, 0.3657, 0.0187], ["O", "1a", 0.9399, 0.0612, 0.756], ["O", "1a", 0.9621, 0.7583, 0.8599], ["O", "1a", 0.9678, 0.2687, 0.5645]], "relaxed_in": "r²SCAN+U (U = 1.7 eV on Mn, 1 eV on Cr and 1.4 eV on Ti)", "before_relaxation": {"source": "a calculated one from the Materials Project", "space_group": "R3", "cell": {"a": 8.688, "c": 21.237}, "sites": [["Mn", "3a", 0, 0, 0], ["Cr", "3a", 0, 0, 0.1449], ["Cr", "3a", 0, 0, 0.6451], ["Ti", "3a", 0, 0, 0.292], ["Ti", "3a", 0, 0, 0.5005], ["Ti", "3a", 0, 0, 0.7929], ["P", "9b", 0.002, 0.2983, 0.896], ["P", "9b", 0.0025, 0.7084, 0.3975], ["O", "9b", 0.0001, 0.8111, 0.3373], ["O", "9b", 0.0006, 0.2103, 0.9565], ["O", "9b", 0.0032, 0.1903, 0.8372], ["O", "9b", 0.0101, 0.179, 0.5628], ["O", "9b", 0.0147, 0.8225, 0.4549], ["O", "9b", 0.0229, 0.8301, 0.0734], ["O", "9b", 0.1713, 0.4881, 0.8888], ["O", "9b", 0.1723, 0.6917, 0.3919]]}}, "values": {"formation_energy_eV_per_atom": -2.633, "energy_above_hull_meV_per_atom": 54, "band_gap_eV": 0.65, "gap_is_direct": true, "least_direct_gap_eV": 0.65, "density_g_per_cm3": 3.24, "volume_Å3_per_atom": 12.41, "magnetic_order": "antiferromagnetic", "kind_of_order_is_decided_in_this_method": false, "net_moment_μB_per_formula_unit": 0.0, "dimensions_of_bonding": 3, "is_polar": true, "nearest_neighbours_Å": {"P–O": 1.48, "Ti–O": 1.86, "Mn–O": 2.03, "Cr–O": 2.07}, "neighbours": {"Mn": "6 O at 2.03 to 2.31 Å [MnO₆ octahedron, uneven bonds, angles 74 to 105°]", "Cr1": "6 O at 2.13 to 2.50 Å", "Cr2": "6 O at 2.07 to 2.40 Å", "Ti1 and Ti2": "6 O at 1.87 to 2.16 Å [TiO₆ octahedron, uneven bonds, angles 72 to 99°]", "Ti3": "6 O at 1.86 to 2.05 Å [TiO₆ octahedron, uneven bonds, angles 77 to 99°]", "P1, P2, P3, P4, P5 and P6": "4 O at 1.48 to 1.57 Å", "O1, O11, O12, O15, O16, O18, O19, O20 and O21": "1 P at 1.53 to 1.55 Å and 1 Ti at 1.86 to 1.90 Å (P–O–Ti 151 to 161°)", "O2, O17 and O22": "1 P at 1.48 to 1.49 Å and 1 Mn at 2.03 to 2.06 Å (P–O–Mn 142 to 147°)", "O3, O10 and O14": "1 P at 1.54 Å, 1 Ti at 1.94 to 1.98 Å (P–O–Ti 134 to 143°) and 1 Cr at 2.40 to 2.50 Å", "O4 and O8": "1 P at 1.51 to 1.52 Å, 1 Cr at 2.07 to 2.10 Å and 1 Mn at 2.23 to 2.31 Å", "O5, O6, O7, O9, O13 and O24": "1 P at 1.55 to 1.57 Å, 1 Cr at 2.10 to 2.18 Å and 1 Ti at 2.03 to 2.16 Å", "O23": "1 P at 1.50 Å, 1 Mn at 2.14 Å and 1 Cr at 2.33 Å"}, "shortest_distances_of_other_pairs_Å": {"Mn–Cr": 2.97, "Cr–Ti": 3.03}, "lowest_mixture_of_other_formulas": [{"formula": "MnCrTi(PO4)3", "space_group": "R3c", "share_of_atoms": 0.5, "formation_energy_eV_per_atom": -2.629, "structure_is_from": "the Materials Project"}, {"formula": "TiPO4", "space_group": "Cmcm", "share_of_atoms": 0.333, "formation_energy_eV_per_atom": -2.883, "structure_is_from": "the Materials Project"}, {"formula": "CrPO4", "space_group": "Imma", "share_of_atoms": 0.167, "formation_energy_eV_per_atom": -2.47, "structure_is_from": "the Materials Project"}], "energy_above_that_mixture_meV_per_atom": 54}, "notes_on_the_results": {"notes": ["The crystal's relaxation began in space group R3 with 36 atoms in the primitive cell, and didn't keep that symmetry.", "Through its 6 O, Mn shares a face with 1 Cr, and corners with 6 P. Through its 6 O, Cr1 shares faces with 2 Ti, and corners with 6 P. Through its 6 O, Cr2 shares faces with 1 Mn and 1 Ti, and corners with 6 P. Through its 6 O, each Ti shares a face with 1 Cr, and corners with 6 P. Through its 4 O, each P shares corners with 1 Mn, 2 Cr and 3 Ti.", "No other structure of this formula was found to lie lower.", "The magnetic order is undecided, since the lowest states are too close to rank with confidence.", "Occupations of the d shells' natural orbitals, out of 1 for each spin, with U = 1 eV on Cr and 1.7 eV on Mn and 1.4 eV on Ti: Mn, majority 1.00 × 2, 0.99 × 2, 0.98 and minority 0.09, 0.08, 0.03 × 2, 0.02; Cr2, majority 0.99, 0.98 × 2, 0.95, 0.19 and minority 0.13, 0.08, 0.04, 0.03 × 2; Cr1, majority 0.99 × 2, 0.98, 0.96, 0.19 and minority 0.13, 0.07, 0.03 × 2, 0.02; Ti1, majority 0.28, 0.26, 0.20, 0.18, 0.14 and minority 0.27, 0.26, 0.17, 0.16, 0.14. Other sites are left out.", "The electrons with a U may settle in several states, and this is the lowest that a search found in this cell. The orbitals with a U have less symmetry than the starting structure, and the atoms were free to follow."]}, "run_times": {"relaxation_and_ground_state": ["The learned potential PET-OMat, first guess at the structure, which DFT may not use (36 atoms): 14 s on 4 vCPUs (AMD EPYC).", "r²SCAN+U single point (36 atoms, 3×3×3 k-mesh, spin-polarised): 48 s on 16 vCPUs (AMD EPYC).", "r²SCAN+U search for the lowest filling of the orbitals, 2 runs (36 atoms, spin-polarised, light settings): 1.9 min (8 k-points) and 12 min (9 k-points) on 4 vCPUs (AMD EPYC).", "r²SCAN+U search for the lowest filling of the orbitals (72 atoms, 4 k-points, spin-polarised, light settings): 30 s on 16 vCPUs (AMD EPYC).", "r²SCAN+U single point, 49 runs (spin-polarised): from 20 s (72 atoms, 8 k-points, light settings) to 4.0 min (36 atoms, 192 k-points) on 16 vCPUs (AMD EPYC), summing to 62 min.", "r²SCAN+U relaxation, 4 runs (spin-polarised): from 96 s (36 atoms, 48 k-points, 6 steps) to 4.5 min (36 atoms, 48 k-points, 14 steps) on 16 vCPUs (AMD EPYC), summing to 12 min.", "r²SCAN+U single point with band energies, 2 runs (72 atoms, 72 k-points, spin-polarised): 5.1 min (bands at 67 k-points) and 6.8 min (bands at 114 k-points) on 16 vCPUs (AMD EPYC).", "Together these used 24 vCPU-hours."]}}